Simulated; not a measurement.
{"formula": "NbVSe4", "space_group": "P-6m2", "property": "orbital make-up of the electronic states", "method": {"name": "r²SCAN+rVV10, with Löwdin's projections of the states", "program": "our DFT code", "known_error": "In our tests on 61 crystals, our DFT code and VASP agreed within 0.05 eV on a centre and 1 point on a share nine times in ten, but another choice of orbitals often changes a share by 10 to 60% of itself, and typically moves a centre by 0.1 eV, or by 0.3 for an early metal's d and 0.7 for a metal's p."}, "notes": ["Our DFT code projects the states on free atoms' orbitals, made orthogonal by Löwdin's method, and our own script averages over energy, so counts and shares are approximate.", "A shell's centre is the mean energy of the middle 80% of its filled states, over all its element's atoms, and its marks are the means around their 10% and 90% points. Its count includes its share of the bonds, so a formally empty shell has one too.", "Energies are from the Fermi level, and states are counted down to −17 eV. A shell may have gaps between its marks, so its centre is a mean and needn't be a level. Weight in a distant band can pull a mark far out, and the centre too.", "Densities of states are of both spins, and are converged to about 5%, except beside narrow peaks and in dips. Those at the Fermi level are averaged over about 0.1 eV, so beside a steep edge they take in its tail.", "The rest of the states lies in shells that aren't named, such as most elements' outer s, or in no orbital, as between the atoms. Most metals' empty p shells aren't projected on, so their neighbours' counts and shares take in part of that weight.", "These states are calculated without spin–orbit coupling, which would split Se 4p.", "The remaining notes are on the crystal's structure and ground state.", "Without a U, r²SCAN+rVV10 can turn an insulating sulfide or selenide with moments into a metal, as r²SCAN did GaV₄S₈ in our tests, though most such metals had no gap in HSE06 either.", "r²SCAN+rVV10 can give a metal moments that are too large, or that the real one lacks, and can choose the wrong order."], "caution": "The crystal's structure or ground state is in some doubt; see the notes after the results.", "values": {"filled_shells": {"Nb 4d": {"electrons_per_atom": 4.1, "centre_eV": null, "lower_mark_eV": null, "upper_mark_eV": -0.7}, "V 3d": {"electrons_per_atom": 3.8, "centre_eV": -2.27, "lower_mark_eV": -5.5, "upper_mark_eV": -0.9}, "Se 4p": {"electrons_per_atom": 4.3, "centre_eV": -3.04, "lower_mark_eV": -5.1, "upper_mark_eV": -1.2}}, "states_at_the_fermi_level_per_eV_per_atom": 0.21, "mean_states_per_eV_per_atom_in_ranges_from_the_fermi_level": {"−1.5 to 0 eV": 0.61, "−0.3 to 0 eV": 0.12, "0 to 0.3 eV": 0.38, "0 to 1.5 eV": 0.42}, "shares_at_the_fermi_level_percent": {"Nb 4d": 58, "Se 4p": 20, "V 3d": 16, "the rest": 6}, "states_at_the_fermi_level_per_eV_per_atom_of_its_element": {"Nb 4d": 0.72, "V 3d": 0.2, "Se 4p": 0.061}}, "structure": {"cell": {"a": 3.41, "c": 12.889}, "sites": [["Nb", "1a", 0, 0, 0], ["V", "1d", "1/3", "2/3", 0.5], ["Se", "2g", 0, 0, 0.3788], ["Se", "2h", "1/3", "2/3", 0.131]], "relaxed_in": "r²SCAN+rVV10", "starting_structure": "a calculated one from the Open Quantum Materials Database"}, "ground_state": {"method": "r²SCAN+rVV10", "program": "our DFT code", "energy_above_hull_meV_per_atom": 26, "magnetic_order": "ferromagnetic", "kind_of_order_is_decided_in_this_method": false}, "notes_on_the_results": {"notes": ["Part of Nb 4d lies far down, among the s bands, which pull its lower mark down to −8.3 eV, and can pull its centre too, which comes out at −2.92 eV, so neither is given as a value.", "Within 1.5 eV of the Fermi level the density of states, per eV and atom and averaged over about 0.1 eV, is highest (1.27) at the lower end of that range. Within 1.5 eV of the Fermi level it is lowest (0.11) at −0.15 eV.", "The remaining notes are on the crystal's structure and ground state.", "The magnetic order is undecided, since the lowest states are too close to rank with confidence."]}, "run_times": {"this_property": ["Our DFT code, r²SCAN+rVV10 single point with density of states (6 atoms, 432 k-points, 2,420-point k-mesh for the density of states, spin-polarised): 38 s on 16 vCPUs (AMD EPYC)."]}}